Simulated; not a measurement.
{"formula": "Fe", "space_group": "Im-3m", "property": "optical response and colour of a metal", "method": {"name": "r²SCAN", "program": "dft", "known_error": "In our tests on 21 metals, its reflectance near 633 nm missed the measured one by 4 percentage points in the median, but by 19 to 28 in copper, TiN and AuAl₂, and in an earlier test by 38 in VN."}, "notes": ["The spectrum is that of independent particles, without local fields or spin–orbit coupling. The free electrons' damping isn't calculated, but taken as 0.1 eV. The transitions between bands are smeared by 0.1 eV, and their lifetimes, which would smooth peaks and dips, are left out.", "A reflectance is a flat surface's at normal incidence, and the colour is that of its mirror reflection in daylight. They and ε are means over polarisations. The film is free-standing and has that mean ε, and the sunlight is AM1.5G. The sphere is far smaller than the wavelength, and a value for a range is a mean over photon energy. The dip is the lowest clear local minimum from 390 to 750 nm, and its place is only rough.", "These are the figures of the magnetic order that is given, and can change much with that order. The plasma energy and colour can be far off if the moments are false.", "The lowest plasmon is taken as the first energy at which ε₁ rises through zero with an ε₂ under 2, or under 5 if that zero is sharp. The strongest peak of energy loss can lie far higher.", "The remaining notes are on the crystal's structure and ground state.", "r²SCAN can give a metal moments that are too large, or that the real one lacks, and can choose the wrong order."], "caution": "The crystal's structure or ground state is in some doubt; see the notes after the results.", "values": {"unscreened_plasma_energy_of_free_electrons_eV": 6.99, "lowest_plasmon_eV": 6.95, "interband_onset_eV": null, "reflectance_percent": {"450 nm": 48, "550 nm": 51, "633 nm": 52, "650 nm": 53}, "permittivity_at_633_nm": {"ε1": -0.11, "ε2": 18}, "dip_in_reflectance": {"wavelength_nm": 410, "reflectance_percent": 45}, "interband_ε2": {"0.5 eV": 3.2, "0.75 eV": 6.4, "1 eV": 10, "1.25 eV": 12, "1.5 eV": 16, "2 eV": 17, "3 eV": 14, "5 eV": 5.8}, "plasmonic_quality_−ε1/ε2_at_633_nm": 0.01, "colour_CIELAB": {"L*": 77, "a*": 0, "b*": 3, "C*": 3}, "sunlight_absorbed_by_an_opaque_piece_percent": 40, "daylight_through_a_10_nm_film_percent": 26, "absorption_of_a_small_sphere_in_water_um2_per_um3": {"400 to 700 nm": 15, "700 to 1350 nm": 7.2}, "mean_interband_ε2_from_800_to_2500_nm": 9.7}, "measured": ["The measured plasma energy is 4.09 eV, by Drude fit to optical constants (Ordal et al., Applied Optics, 1985).", "Measured: plasma energy 3.94 eV (from infrared Drude fit, optical).", "Measured: plasma energy 4.1 eV."], "structure": {"cell": {"a": 2.867}, "sites": [["Fe", "2a", 0, 0, 0]], "relaxed_in": "r²SCAN", "starting_structure": "a calculated one from the Alexandria database"}, "ground_state": {"method": "r²SCAN", "program": "dft", "energy_above_hull_meV_per_atom": 0, "magnetic_order": "ferromagnetic"}, "notes_on_the_results": {"notes": ["The mean ε₁ first rises through zero at 2.04 eV, but with an ε₂ of 18 that is too damped to count as a plasmon. The lowest zero that is sharp, or has little loss, is the plasmon at 6.95 eV.", "Up to 8 eV, the mean ε₂ of the transitions between bands has local peaks of 18 at 1.8 eV, 20 at 3.7 eV and 6.1 at 7.6 eV. It is already over 1 at 0.3 eV, the lowest energy that is looked at, so no onset is given. A clear window, in which it stays under 1 just above the plasmon, is looked for only where the plasmon lies under 5 eV.", "The absorption of a small sphere of it in water has no strong, clear peak between 0.5 and 5 eV, but rises to 84 μm² per μm³ by 5 eV. The sphere's plasmon needs ε₁ near −3.5 and a small ε₂.", "The remaining notes are on the crystal's structure and ground state.", "The crystal's relaxation moved far from the starting structure.", "The crystal's relaxation began in space group Fmm2 with 3 atoms in the primitive cell, and ended within 0.03 Å of the higher symmetry of space group Im-3m."]}, "run_times": {"this_property": ["r²SCAN single point with independent-particle optics (1 atom, 16,384 k-points, 20 bands, k·p interpolation between the k-points, spin-polarised): 46 s on 4 vCPUs (Intel Xeon)."]}}